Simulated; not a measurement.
{"material": "amorphous Ga₀.₇Si₀.₃O₁.₆₅ on GaN", "family": "amorphous insulators on GaN and silicon carbide", "design": {"channel": "GaN", "host": "Ga", "guest": "Si", "share": 0.3, "nitrogen": 0}, "what": "one cell of amorphous Ga₀.₇Si₀.₃O₁.₆₅", "formula": "Ga32O76Si14", "method": "Quenched from the melt with the learned potential PET-MAD, which also gave the vibrations, and relaxed with its cell in r²SCAN (our DFT code). The gap with vibrations is from one snapshot, so its difference from the gap at rest is noisy. A gap is at Γ. It passes over one filled level for every 20 anions, and up to as many empty ones that are spread over fewer than ten atoms. The optical permittivity is from r²SCAN in VASP.", "check_against_measurements": {"summary": "Barriers for holes were compared with 18 photoemission values from three groups, mostly of simple oxides on GaN. A change of insulator within one group's values was 0.63 eV off, against 1.03 eV for predicting no change, but among the metal oxides alone it was hardly better than predicting no change. Barriers for electrons failed the same check (1.6 eV off, no better than no change), and oxynitrides, the interface's own dipole and the other properties are unchecked.", "properties": {"barrier for holes": {"bar": "missed, with an error in a change of 0.63 eV, where 0.5 was allowed and predicting no change gives 1.03", "least_change_taken_as_resolved": "0.65 eV"}}, "failed": {"barrier for electrons": "an error in a change of 1.63 eV, against a bar of 0.50 and 1.60 for predicting no change"}}, "known_limit": "Against 12 measured cases on GaN and SiC, ten of this method's conduction edges were within about 0.8 eV, as often high as low. MgO's was about 3 eV too low, and that of an oxide of Al and Ti 1.5 eV too high. So a change in the barrier for electrons between insulators was no better than predicting none.", "caveats": ["By our own rule, a cell is partly crystallised if its cations' strongest Bragg peak is over half a perfect crystal's. Glassy ones have 0.15 to 0.4 of it, and some lie between.", "The hybrid's gaps of these glasses can miss those of real films by about 2 eV either way. Silica's is 9.9 eV against a measured 8.9 (Afanas'ev and Stesmans, 2000), and MgO's barriers on GaN are 2.3 eV for holes and 0.1 for electrons, against a measured 1.2 and 2.8 (Supardan and colleagues, 2019)."], "quench_ps": 14.4, "partly_crystallised": false, "density_g_cm3": 3.817, "optical_permittivity_zz": 2.796, "gap_ev": {"r2scan": 3.19, "hse06": 4.364, "dielectric_dependent_pbe0": 6.215, "dielectric_dependent_pbe0_with_vibrations": 5.832}, "cations": {"Ga": {"anions_around": 4.219, "median_bond_angstrom": 1.861}, "Si": {"anions_around": 4.0, "median_bond_angstrom": 1.622}}, "largest_force_left_ev_angstrom": 0.029, "structure_from_learned_potential": {"lattice_angstrom": [[11.872, 0.0, 0.0], [0.0, 11.872, 0.0], [0.0, 0.0, 11.872]], "sites_fractional": [["O", 0.4806, 0.5123, 0.3493], ["O", 0.9084, 0.3909, 0.0182], ["O", 0.9223, 0.7139, 0.316], ["O", 0.4494, 0.1507, 0.095], ["Ga", 0.0322, 0.6563, 0.4941], ["O", 0.096, 0.6961, 0.8381], ["Ga", 0.5732, 0.8374, 0.9147], ["O", 0.9833, 0.0614, 0.7799], ["Ga", 0.7683, 0.9931, 0.0551], ["O", 0.1057, 0.7943, 0.4402], ["O", 0.6061, 0.7847, 0.6404], ["O", 0.9595, 0.1369, 0.5754], ["Ga", 0.2747, 0.2113, 0.3352], ["O", 0.9119, 0.7572, 0.5454], ["Ga", 0.3923, 0.4252, 0.4566], ["O", 0.2922, 0.0971, 0.914], ["Ga", 0.6122, 0.3636, 0.8391], ["Ga", 0.1822, 0.5999, 0.7499], ["Ga", 0.3531, 0.9696, 0.61], ["Ga", 0.298, 0.181, 0.0528], ["Si", 0.3464, 0.9758, 0.8741], ["O", 0.9675, 0.7023, 0.0994], ["Si", 0.0712, 0.3528, 0.7527], ["Ga", 0.1295, 0.4196, 0.4885], ["O", 0.1831, 0.7069, 0.0363], ["Ga", 0.5715, 0.2554, 0.0791], ["Si", 0.9143, 0.0449, 0.2922], ["O", 0.3551, 0.2579, 0.7014], ["Ga", 0.1041, 0.1774, 0.5551], ["O", 0.7422, 0.4381, 0.8656], ["O", 0.5821, 0.0969, 0.361], ["Ga", 0.4472, 0.5946, 0.8008], ["O", 0.4847, 0.1568, 0.5583], ["O", 0.3156, 0.4843, 0.1333], ["O", 0.3232, 0.5749, 0.9125], ["O", 0.1404, 0.462, 0.7901], ["Si", 0.9198, 0.8367, 0.6608], ["Ga", 0.2768, 0.2366, 0.8264], ["O", 0.357, 0.0938, 0.3856], ["O", 0.4799, 0.957, 0.505], ["O", 0.6212, 0.6329, 0.4799], ["O", 0.0505, 0.3332, 0.188], ["Si", 0.485, 0.7807, 0.175], ["Ga", 0.7992, 0.6614, 0.8076], ["O", 0.5387, 0.7124, 0.2808], ["O", 0.9424, 0.3664, 0.7979], ["O", 0.8335, 0.1032, 0.9656], ["O", 0.8981, 0.0046, 0.1597], ["O", 0.4849, 0.3753, 0.5595], ["O", 0.7036, 0.8623, 0.4059], ["O", 0.0864, 0.147, 0.0225], ["Ga", 0.1448, 0.8942, 0.5514], ["Si", 0.6335, 0.6481, 0.6202], ["O", 0.7758, 0.1319, 0.7248], ["O", 0.7613, 0.6417, 0.1698], ["O", 0.5454, 0.5735, 0.6865], ["O", 0.9317, 0.9448, 0.3805], ["O", 0.8865, 0.784, 0.7783], ["O", 0.457, 0.7427, 0.8719], ["Si", 0.4773, 0.2677, 0.6407], ["Si", 0.6729, 0.1264, 0.2638], ["Ga", 0.0723, 0.1847, 0.1683], ["Si", 0.994, 0.4303, 0.1189], ["O", 0.6501, 0.0358, 0.1549], ["Si", 0.8734, 0.4363, 0.8936], ["O", 0.2315, 0.1796, 0.1904], ["Ga", 0.2943, 0.6687, 0.5572], ["O", 0.3999, 0.9956, 0.7512], ["O", 0.2654, 0.4978, 0.4963], ["O", 0.4091, 0.6915, 0.4599], ["O", 0.8216, 0.8498, 0.0496], ["O", 0.0926, 0.8905, 0.1924], ["O", 0.0566, 0.8677, 0.6804], ["O", 0.2833, 0.8352, 0.5876], ["O", 0.0913, 0.5092, 0.0571], ["O", 0.1707, 0.2651, 0.4393], ["Ga", 0.9769, 0.8714, 0.0947], ["Ga", 0.7124, 0.1158, 0.8617], ["Ga", 0.6066, 0.8663, 0.516], ["Ga", 0.1001, 0.852, 0.8374], ["O", 0.4464, 0.9065, 0.2107], ["O", 0.4925, 0.4549, 0.8738], ["O", 0.3883, 0.7105, 0.1124], ["Ga", 0.8494, 0.822, 0.4096], ["Si", 0.4772, 0.0853, 0.4437], ["O", 0.7579, 0.6197, 0.6669], ["Ga", 0.4967, 0.0045, 0.1072], ["O", 0.0218, 0.1258, 0.2983], ["O", 0.3264, 0.6239, 0.7029], ["Ga", 0.0466, 0.6359, 0.9744], ["O", 0.141, 0.6525, 0.6055], ["O", 0.1282, 0.2399, 0.8018], ["O", 0.6308, 0.2335, 0.9374], ["Ga", 0.112, 0.7798, 0.2863], ["Si", 0.8928, 0.6401, 0.2024], ["O", 0.582, 0.2683, 0.7249], ["Ga", 0.9873, 0.0797, 0.9301], ["O", 0.6502, 0.2471, 0.2088], ["O", 0.6587, 0.9739, 0.9215], ["Si", 0.893, 0.0779, 0.6795], ["O", 0.0168, 0.5133, 0.4525], ["O", 0.5009, 0.3919, 0.0948], ["O", 0.5872, 0.8037, 0.0801], ["O", 0.3737, 0.3313, 0.33], ["Ga", 0.7258, 0.7305, 0.0554], ["O", 0.855, 0.9513, 0.6299], ["O", 0.6877, 0.7131, 0.9055], ["O", 0.0835, 0.3325, 0.6155], ["Ga", 0.2121, 0.5967, 0.1432], ["O", 0.1741, 0.6436, 0.2805], ["O", 0.2541, 0.8726, 0.8765], ["Ga", 0.3812, 0.4472, 0.9875], ["Ga", 0.4283, 0.4314, 0.2241], ["O", 0.7958, 0.1121, 0.315], ["O", 0.3098, 0.3079, 0.9622], ["O", 0.0239, 0.9209, 0.9516], ["Si", 0.514, 0.64, 0.3935], ["O", 0.9059, 0.5739, 0.8942], ["O", 0.9317, 0.5116, 0.2091], ["O", 0.1998, 0.0426, 0.5699], ["O", 0.4428, 0.9436, 0.9679], ["Ga", 0.3252, 0.7254, 0.9676]]}, "structure_after_r2scan": {"lattice_angstrom": [[11.935, -0.007, 0.05], [-0.007, 11.961, -0.219], [0.05, -0.219, 11.707]], "sites_fractional": [["O", 0.4767, 0.5101, 0.3576], ["O", 0.9043, 0.393, 0.0155], ["O", 0.9308, 0.7212, 0.3118], ["O", 0.4552, 0.1528, 0.1053], ["Ga", 0.0502, 0.6598, 0.4797], ["O", 0.0944, 0.6947, 0.8328], ["Ga", 0.5738, 0.8341, 0.9154], ["O", 0.9819, 0.0694, 0.7751], ["Ga", 0.7668, 0.9913, 0.0573], ["O", 0.1128, 0.8059, 0.4372], ["O", 0.6083, 0.7856, 0.6425], ["O", 0.9528, 0.132, 0.5678], ["Ga", 0.2779, 0.2062, 0.3333], ["O", 0.9227, 0.7542, 0.5419], ["Ga", 0.3939, 0.4163, 0.4631], ["O", 0.2885, 0.0973, 0.9212], ["Ga", 0.6117, 0.3509, 0.837], ["Ga", 0.1787, 0.6008, 0.7344], ["Ga", 0.3562, 0.9981, 0.6132], ["Ga", 0.3094, 0.1838, 0.0587], ["Si", 0.3459, 0.976, 0.8809], ["O", 0.9664, 0.703, 0.0918], ["Si", 0.0695, 0.3544, 0.7507], ["Ga", 0.1323, 0.4132, 0.4879], ["O", 0.1841, 0.6995, 0.0326], ["Ga", 0.5764, 0.2568, 0.0854], ["Si", 0.9142, 0.0479, 0.2954], ["O", 0.3467, 0.2584, 0.7074], ["Ga", 0.0957, 0.1763, 0.546], ["O", 0.7393, 0.429, 0.8609], ["O", 0.5841, 0.1104, 0.3709], ["Ga", 0.4485, 0.5906, 0.8011], ["O", 0.4516, 0.1301, 0.5668], ["O", 0.318, 0.4889, 0.1363], ["O", 0.3342, 0.5707, 0.9175], ["O", 0.1351, 0.4686, 0.7811], ["Si", 0.9262, 0.8344, 0.6604], ["Ga", 0.27, 0.2344, 0.8347], ["O", 0.3594, 0.0857, 0.3711], ["O", 0.4845, 0.9465, 0.4911], ["O", 0.6209, 0.6373, 0.476], ["O", 0.0471, 0.3377, 0.1873], ["Si", 0.4861, 0.7836, 0.1797], ["Ga", 0.801, 0.6613, 0.8043], ["O", 0.5356, 0.7069, 0.2792], ["O", 0.9403, 0.3665, 0.7924], ["O", 0.828, 0.0985, 0.9658], ["O", 0.8959, 0.0049, 0.1611], ["O", 0.4866, 0.3442, 0.55], ["O", 0.7115, 0.8592, 0.4068], ["O", 0.0741, 0.1504, 0.0213], ["Ga", 0.1483, 0.9046, 0.554], ["Si", 0.6313, 0.6493, 0.6186], ["O", 0.7716, 0.1248, 0.7234], ["O", 0.7632, 0.648, 0.1712], ["O", 0.5365, 0.5751, 0.6745], ["O", 0.9355, 0.9486, 0.3802], ["O", 0.8883, 0.7818, 0.776], ["O", 0.4585, 0.7408, 0.8738], ["Si", 0.4666, 0.2525, 0.6436], ["Si", 0.6758, 0.1316, 0.2706], ["Ga", 0.0694, 0.1892, 0.169], ["Si", 0.992, 0.4312, 0.1162], ["O", 0.6511, 0.0377, 0.1611], ["Si", 0.8691, 0.4351, 0.8901], ["O", 0.2279, 0.1794, 0.1879], ["Ga", 0.3084, 0.7028, 0.574], ["O", 0.4025, 0.999, 0.7593], ["O", 0.2675, 0.4805, 0.5094], ["O", 0.41, 0.6988, 0.4619], ["O", 0.82, 0.8491, 0.0461], ["O", 0.0934, 0.8924, 0.1833], ["O", 0.0607, 0.8703, 0.6829], ["O", 0.2894, 0.8589, 0.5948], ["O", 0.0898, 0.5067, 0.0525], ["O", 0.1692, 0.2593, 0.4335], ["Ga", 0.9742, 0.8734, 0.09], ["Ga", 0.7088, 0.1081, 0.8624], ["Ga", 0.608, 0.8588, 0.5128], ["Ga", 0.105, 0.8489, 0.8386], ["O", 0.458, 0.9106, 0.2235], ["O", 0.4974, 0.4495, 0.8681], ["O", 0.3842, 0.7218, 0.1167], ["Ga", 0.8572, 0.826, 0.4141], ["Si", 0.4745, 0.0711, 0.4357], ["O", 0.7528, 0.6158, 0.6644], ["Ga", 0.4985, 0.0058, 0.1148], ["O", 0.0194, 0.1309, 0.3001], ["O", 0.3257, 0.6372, 0.7116], ["Ga", 0.0481, 0.6313, 0.9681], ["O", 0.155, 0.667, 0.5954], ["O", 0.1248, 0.2492, 0.8094], ["O", 0.6299, 0.2291, 0.9394], ["Ga", 0.1062, 0.7875, 0.2809], ["Si", 0.895, 0.6449, 0.198], ["O", 0.5727, 0.2491, 0.7251], ["Ga", 0.9808, 0.0785, 0.928], ["O", 0.658, 0.2496, 0.2136], ["O", 0.6542, 0.9705, 0.9237], ["Si", 0.8905, 0.0756, 0.6752], ["O", 0.0261, 0.5137, 0.4568], ["O", 0.5042, 0.3924, 0.0985], ["O", 0.5873, 0.8026, 0.0821], ["O", 0.374, 0.327, 0.3268], ["Ga", 0.7252, 0.7307, 0.0555], ["O", 0.8593, 0.9455, 0.628], ["O", 0.6875, 0.7108, 0.9034], ["O", 0.0789, 0.3265, 0.6124], ["Ga", 0.2075, 0.5937, 0.1419], ["O", 0.1619, 0.6481, 0.2789], ["O", 0.2556, 0.8721, 0.8791], ["Ga", 0.3903, 0.4462, 0.9887], ["Ga", 0.4243, 0.4316, 0.2277], ["O", 0.7962, 0.1136, 0.3239], ["O", 0.3172, 0.3073, 0.9684], ["O", 0.0205, 0.9224, 0.9468], ["Si", 0.5114, 0.6397, 0.3939], ["O", 0.9017, 0.5716, 0.89], ["O", 0.9307, 0.5173, 0.2068], ["O", 0.197, 0.0532, 0.5706], ["O", 0.4388, 0.9448, 0.9769], ["Ga", 0.3271, 0.7234, 0.9696]]}, "run_times": ["r²SCAN and HSE06 on the channel's crystal in our DFT code (4 atoms): 11 s on 16 vCPUs (Intel Xeon).", "melt, quench and vibrations of the glass with PET-MAD, 6 runs (122 atoms): 1,129 to 1,487 s each on 4 vCPUs (Intel Xeon).", "r²SCAN relaxation of the glass in our DFT code, 6 runs (122 atoms): 143 to 1,063 s each on 16 vCPUs (AMD EPYC, Intel Xeon).", "levels of the glass in our DFT code, once with HSE06 and twice with dielectric-dependent PBE0, 6 runs (122 atoms): 358 to 1,308 s each on 16 vCPUs (AMD EPYC, Intel Xeon).", "melt and quench of the insulator on the channel with PET-MAD, 10 runs (304 atoms): 1,395 to 2,077 s each on 16 vCPUs (AMD EPYC).", "r²SCAN relaxation of the stack in our DFT code, 10 runs (394 atoms): 307 to 1,203 s each on 16 vCPUs (AMD EPYC, Intel Xeon)."]}